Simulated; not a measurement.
{"formula": "TiZnSn", "space_group": "Cmmm", "property": "orbital make-up of the electronic states", "method": {"name": "r²SCAN, with Löwdin's projections of the states", "program": "our DFT code", "known_error": "In our tests on 61 crystals, our DFT code and VASP agreed within 0.05 eV on a centre and 1 point on a share nine times in ten, but another choice of orbitals often changes a share by 10 to 60% of itself, and typically moves a centre by 0.1 eV, or by 0.3 for an early metal's d and 0.7 for a metal's p."}, "notes": ["Our DFT code projects the states on free atoms' orbitals, made orthogonal by Löwdin's method, and our own script averages over energy, so counts and shares are approximate.", "A shell's centre is the mean energy of the middle 80% of its filled states, over all its element's atoms, and its marks are the means around their 10% and 90% points. Its count includes its share of the bonds, so a formally empty shell has one too.", "In our tests against measurement (in arXiv:1505.05245 and arXiv:2007.11150), r²SCAN put the d states of Zn and Cd 1.6 to 3.2 eV too high.", "Energies are from the Fermi level, and states are counted down to −17 eV. A shell may have gaps between its marks, so its centre is a mean and needn't be a level. Weight in a distant band can pull a mark far out, and the centre too.", "Densities of states are of both spins, and are converged to about 5%, except beside narrow peaks and in dips. Those at the Fermi level are averaged over about 0.1 eV, so beside a steep edge they take in its tail.", "The rest of the states lies in shells that aren't named, such as most elements' outer s, or in no orbital, as between the atoms. Most metals' empty p shells aren't projected on, so their neighbours' counts and shares take in part of that weight.", "These states are calculated without spin–orbit coupling, which would split Sn 5p."], "structure": {"cell": {"a": 4.023, "b": 12.971, "c": 4.043}, "sites": [["Ti", "4i", 0, 0.3488, 0], ["Zn", "2a", 0, 0, 0], ["Zn", "2c", 0.5, 0, 0.5], ["Sn", "4j", 0, 0.1633, 0.5]], "relaxed_in": "r²SCAN", "starting_structure": "a calculated one from the Alexandria database"}, "values": {"filled_shells": {"Ti 3d": {"electrons_per_atom": 3.2, "centre_eV": -1.61, "lower_mark_eV": -4.9, "upper_mark_eV": -0.2}, "Zn 3d": {"electrons_per_atom": 10.0, "centre_eV": -7.7, "lower_mark_eV": -8.0, "upper_mark_eV": -7.3}, "Sn 5s": {"electrons_per_atom": 1.5, "centre_eV": -8.18, "lower_mark_eV": -10.6, "upper_mark_eV": -3.6}, "Sn 5p": {"electrons_per_atom": 3.2, "centre_eV": -3.8, "lower_mark_eV": -7.8, "upper_mark_eV": -1.5}}, "states_at_the_fermi_level_per_eV_per_atom": 0.51, "mean_states_per_eV_per_atom_in_ranges_from_the_fermi_level": {"−1.5 to 0 eV": 0.52, "−0.3 to 0 eV": 0.58, "0 to 0.3 eV": 0.46, "0 to 1.5 eV": 0.87}, "shares_at_the_fermi_level_percent": {"Ti 3d": 77, "Sn 5p": 6, "Sn 5s": 2, "Zn 3d": 1, "the rest": 14}, "states_at_the_fermi_level_per_eV_per_atom_of_its_element": {"Ti 3d": 1.18, "Zn 3d": 0.01, "Sn 5s": 0.028, "Sn 5p": 0.092}}, "ground_state": {"method": "r²SCAN", "program": "our DFT code", "energy_above_hull_meV_per_atom": 62, "magnetic_order": "none"}, "notes_on_the_results": {"notes": ["Within 1.5 eV of the Fermi level the density of states, per eV and atom and averaged over about 0.1 eV, is highest (1.42) at +1.25 eV. Within 1.5 eV of the Fermi level it is lowest (0.39) at −0.75 eV."]}, "run_times": {"this_property": ["Our DFT code, r²SCAN single point with density of states (6 atoms, 9×9×9 k-mesh, 4,624-point k-mesh for the density of states): 23 s on 16 vCPUs (AMD EPYC)."]}}